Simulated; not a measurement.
{"material": "amorphous Nb₆₁Zr₃₉ oxide", "family": "optical oxide films and glasses", "design": {"base": "Nb", "second": "Zr", "second_percent": 39, "third": null, "third_percent": 0, "fourth": null, "fourth_percent": 0}, "nominal_atomic_percent": {"Nb": 18.46, "O": 69.74, "Zr": 11.8}, "method": "The learned potential PET-MAD-S 1.6 cooled 6 melts of about 98 atoms (starting temperature 3500 to 4200 K) at 77 to 93 K/ps, with its pressure corrected to DFT's, to 45% of their starting temperature, and then to 300 K in a few ps. r²SCAN+rVV10 then relaxed each glass's atoms and volume at 0 K. Springs kept the hot anions from pairing. So fast a quench leaves more disorder than a real glass has, and the composition may really crystallise or unmix. VASP then calculated the cells in r²SCAN+rVV10 at one k-point, without spin. A cell counts as relaxed if no force is over 0.15 eV/Å. A learned potential proposes how the ions follow a strain or a field, and directions in which it slides are pinned. That can leave one cell's modulus a fifth too high. The moduli are Voigt's averages, an upper bound. Neighbours are counted within 1.32 times the cation's usual distance to its three nearest anions, and their means are over the cations. The mean bond length averages each kind of bond's median. The formation energy is from the elements' crystals and molecules, whose runs had their own cutoff and k-meshes, with no correction. The electrons' responses are plain r²SCAN's. The spectrum is of independent electrons on a finer mesh, with the empty bands raised by HSE06's shift. Tauc's line is fitted where α is 30,000 to 200,000 per cm, and no gap is given where it ends well below the cells' lowest transitions. The index is at 633 nm, from ε∞ in a finite field, with that spectrum's dispersion.", "check_against_measurements": {"summary": "Against measurements on dense films and bulk glasses of oxides and oxynitrides, this method's mean error, and its root-mean-square error in a change, were: density 1% low and 5% (45 cases); Young's modulus 18% low and 21% (29 cases); index 1% high and 3% (34 cases); dielectric constant κ 3% low and 37% (76 cases); Tauc gap 13% low and 23% (31 cases, and 1 with no value). Over amorphous materials of all sorts, they were 1% high and 2% for 50 bond lengths, and 1% high and 13% for 53 coordination numbers. No formation energy or thermal conductivity was compared.", "properties": {"density": {"bar": "met", "least_change_taken_as_resolved": "12%"}, "Young's modulus": {"bar": "missed, with an error in a change of 21% (23% among films), against a bar of 11% and 64% for predicting no change", "least_change_taken_as_resolved": "26%"}, "refractive index": {"bar": "missed, with an error in a change of 4.1% among films, against a bar of 3.5% and 19% for predicting no change", "least_change_taken_as_resolved": "7%"}, "dielectric constant κ": {"bar": "missed, with an error in a change of 37% (45% among films), against a bar of 15% and 90% for predicting no change", "least_change_taken_as_resolved": "57%"}, "Tauc gap": {"bar": "missed, with an error in a change of 23%, against a bar of 9% and 39% for predicting no change", "least_change_taken_as_resolved": "26%"}, "mean bond length": {"bar": "missed, with an error in a change of 2.7% among films, against a bar of 2% and 22% for predicting no change", "least_change_taken_as_resolved": "4%"}, "mean coordination number": {"bar": "missed, with an error in a change of 13% (15% among films), against a bar of 10% and 69% for predicting no change", "least_change_taken_as_resolved": "17%"}}}, "known_limit": "In the comparison with measurements, five of nine films with much La or Zr had a calculated κ of 1.6 to 1.8 times the measured one, though two of LaLuO₃ had a third too little. So a rise in κ that comes from adding either may not be real.", "density_g_per_cm3": {"mean": 4.832, "standard_error": 0.042, "cells": 6}, "youngs_modulus_gpa": {"mean": 92.45, "standard_error": 3.829, "cells": 6}, "refractive_index": {"mean": 2.209, "standard_error": 0.011, "cells": 4}, "static_dielectric_constant": {"mean": 23.915, "standard_error": 0.312, "cells": 4}, "tauc_gap_ev": {"mean": 4.242, "standard_error": 0.038, "cells": 4}, "mean_coordination": {"mean": 5.983, "standard_error": 0.052, "cells": 6}, "mean_bond_length_angstrom": {"mean": 2.039, "standard_error": 0.002, "cells": 6}, "formation_energy_ev_per_atom": {"mean": -3.136, "standard_error": 0.004, "cells": 6}, "reuss_lower_bound_on_youngs_modulus_gpa": 81.142, "neighbours": {"Nb": {"O": {"number": 5.676, "median_distance_angstrom": 1.97}}, "O": {"Nb": {"number": 1.502, "median_distance_angstrom": 1.97}, "Zr": {"number": 1.093, "median_distance_angstrom": 2.133}}, "Zr": {"O": {"number": 6.464, "median_distance_angstrom": 2.133}}}, "spectrum": {"note": "Near and below the gap it includes the defect states that so fast a quench leaves.", "photon_energy_ev": [3.2, 3.7, 4.2, 4.7, 5.2, 5.7, 6.2, 6.7, 7.2], "epsilon_2": [0.0, 0.0, 0.038, 0.599, 2.303, 4.323, 5.594, 5.908, 5.632]}, "notes_on_the_results": {"remarks": ["HSE06's highest filled and lowest empty levels at Γ, which may be a defect's, lie 4.08, 4.04, 4.13, 4.27 eV apart in the cells. It puts the six levels on each side of the gap 1.08 eV further apart, on average, than r²SCAN does.", "Tauc's line is fitted to the cells' mean r²SCAN spectrum of independent electrons, raised by that much, where α is 30,000 to 200,000 cm⁻¹. α first reaches 10,000 cm⁻¹ at 4.40 eV and 100,000 cm⁻¹ at 4.95 eV.", "The cells' own indices are 2.204, 2.238, 2.186, 2.208, and those cells' mean density is 4.876 g/cm³."]}, "run_times": ["melt and quench on the learned potential PET-MAD-S 1.6 (with VASP's single points, to correct its pressure), 6 runs (96 to 99 atoms): 4,766 to 8,952 s each on 4 vCPUs (AMD EPYC).", "r²SCAN+rVV10 relaxation in VASP, 6 runs (96 to 99 atoms): 384 to 1,068 s each on 16 vCPUs (AMD EPYC, Intel Xeon).", "r²SCAN response to a field in VASP, 4 runs (96 to 99 atoms): 1,872 to 4,065 s each on 16 vCPUs (AMD EPYC, Intel Xeon).", "r²SCAN+rVV10 force constants in VASP, 4 runs (96 to 99 atoms): 506 to 781 s each on 16 vCPUs (AMD EPYC).", "r²SCAN+rVV10 elastic constants in VASP, 6 runs (96 to 99 atoms): 842 to 1,582 s each on 16 vCPUs (AMD EPYC, Intel Xeon).", "HSE06 levels in VASP, 4 runs (96 to 99 atoms): 172 to 294 s each on 16 vCPUs (AMD EPYC, Intel Xeon).", "r²SCAN optical spectrum in VASP, 4 runs (96 to 99 atoms): 687 to 1,257 s each on 16 vCPUs (AMD EPYC, Intel Xeon)."]}